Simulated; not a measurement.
{"formula": "In3Se", "space_group": "Imm2", "property": "optical response and colour of a metal", "method": {"name": "r²SCAN+rVV10", "program": "dft", "known_error": "In our tests on 21 metals, its reflectance near 633 nm missed the measured one by 4 percentage points in the median, but by 19 to 28 in copper, TiN and AuAl₂, and in an earlier test by 38 in VN."}, "notes": ["The spectrum is that of independent particles, without local fields or spin–orbit coupling. The free electrons' damping isn't calculated, but taken as 0.1 eV. The transitions between bands are smeared by 0.1 eV, and their lifetimes, which would smooth peaks and dips, are left out.", "A reflectance is a flat surface's at normal incidence, and the colour is that of its mirror reflection in daylight. They and ε are means over polarisations. The film is free-standing and has that mean ε, and the sunlight is AM1.5G. The sphere is far smaller than the wavelength, and a value for a range is a mean over photon energy.", "The lowest plasmon is taken as the first energy at which ε₁ rises through zero with an ε₂ under 2, or under 5 if that zero is sharp. The strongest peak of energy loss can lie far higher. Over 8 eV ε₁ often grazes zero, so the plasmon can be many eV wide, and another zero could have counted. Its energy hasn't been tested against measurement."], "caution": "The crystal's structure or ground state is in some doubt; see the notes after the results.", "values": {"unscreened_plasma_energy_of_free_electrons_eV": 5.5, "least_unscreened_plasma_energy_over_polarisations_eV": 4.2, "polarisation_of_plasmon_and_onset": "along a", "lowest_plasmon_eV": 12.31, "interband_onset_eV": null, "reflectance_percent": {"450 nm": 62, "550 nm": 56, "633 nm": 56, "650 nm": 56}, "permittivity_at_633_nm": {"ε1": 1.7, "ε2": 23}, "interband_ε2": {"0.5 eV": 17, "0.75 eV": 29, "1 eV": 27, "1.25 eV": 21, "1.5 eV": 19, "2 eV": 23, "3 eV": 16, "5 eV": 4.6}, "colour_CIELAB": {"L*": 80, "a*": 1, "b*": -4, "C*": 5}, "sunlight_absorbed_by_an_opaque_piece_percent": 38, "daylight_through_a_10_nm_film_percent": 19, "width_of_hyperbolic_range_eV": 0.0, "absorption_of_a_small_sphere_in_water_um2_per_um3": {"400 to 700 nm": 13, "700 to 1350 nm": 5.6}, "mean_interband_ε2_from_800_to_2500_nm": 24}, "structure": {"cell": {"a": 4.119, "b": 11.275, "c": 4.587}, "sites": [["In", "2a", 0, 0, 0], ["In", "4d", 0, 0.2561, 0.2172], ["Se", "2b", 0, 0.5, 0.0657]], "relaxed_in": "r²SCAN+rVV10", "starting_structure": "a calculated one from the Alexandria database"}, "ground_state": {"method": "r²SCAN+rVV10", "program": "dft", "energy_above_hull_meV_per_atom": 84, "magnetic_order": "none"}, "notes_on_the_results": {"notes": ["The free electrons' plasma energy is 5.50 eV (6.3 along a, 4.2 along b and 5.8 along c). The plasmon is given for light polarised along a, where the crystal conducts best. With the transitions between bands, the lowest plasmon lies at 12.31 eV, where that polarisation's ε₁ rises through zero and ε₂, with the free electrons' part, is 0.45.", "Up to 8 eV, the mean ε₂ of the transitions between bands has local peaks of 30 at 0.8 eV and 23 at 2.0 eV. For light polarised along a, the ε₂ of the transitions between bands is already over 1 at 0.3 eV, the lowest energy that is looked at, so no onset is given. A clear window, in which it stays under 1 just above the plasmon, is looked for only where the plasmon lies under 5 eV.", "At 633 nm, by axis, ε is −5.4 + 15i along a, 6.0 + 32i along b and 4.6 + 23i along c. Depending on the polarisation, it reflects 58% along a, 58% along b and 53% along c, a contrast of 5 points.", "The absorption of a small sphere of it in water has no strong, clear peak between 0.5 and 5 eV, but rises to 108 μm² per μm³ by 5 eV. The sphere's plasmon needs ε₁ near −3.5 and a small ε₂.", "From 0.63 eV to 2.53 eV, ε₁ is negative for one polarisation and positive for another. But to count as hyperbolic it has to be larger in size than ε₂ in both, and no such range is 0.05 eV wide. Within that stretch it comes nearest at 0.84 eV, where ε is −40 + 43i along a, 13 + 31i along b and −26 + 31i along c.", "The remaining notes are on the crystal's structure and ground state.", "The crystal's relaxation moved far from the starting structure."]}, "run_times": {"this_property": ["r²SCAN+rVV10 single point with independent-particle optics (4 atoms, 576 k-points, 59 bands, k·p interpolation between the k-points): 55 s on 4 vCPUs (AMD EPYC)."]}}